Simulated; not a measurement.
{"formula": "RbLaF4", "space_group": "Pnma", "property": "surface energy and band edges", "of": {"face": "(1 0 0)", "termination": "half a plane of F, with F at 0.62 Å beneath it as cut"}, "method": {"name": "r²SCAN on a slab, with HSE06 for the band edges that are marked so", "program": "dft", "known_error": "In our tests on ten faces, ionisation energies were on average 0.4 eV off in HSE06 and 0.8 in r²SCAN, and up to 1.1 and 1.7 too low (MgO), and seven faces' affinities 0.3 and 0.4 eV off on average, and up to 0.9 and 1.2; the surface energy is untested."}, "notes": ["The band edges are the crystal's own, and leave out the face's states in the gap.", "The cut leaves half of one plane on each side, and a face that ends in a whole plane can have very different values.", "The cut breaks 9.6 La–F (2.50 to 2.52 Å) and 9.6 Rb–F (2.73 to 2.83 Å) bonds per nm², for the two new faces together.", "The slab is bare and stoichiometric. A learned potential (PET-OMat) chose its cut and starting positions, from which r²SCAN relaxed it, with its middle held. A reconstruction may have been missed.", "The remaining notes are on the crystal's structure and ground state.", "The gap of a halide in r²SCAN is typically 25 to 35% too narrow, by our tests."], "caution": "Some of these results are doubtful; see the notes after them.", "structure": {"cell": {"a": 6.466, "b": 3.858, "c": 16.136}, "sites": [["Rb", "4c", 0.2237, 0.25, 0.2009], ["La", "4c", 0.2519, 0.25, 0.9413], ["F", "4c", 0.0957, 0.25, 0.8108], ["F", "4c", 0.1085, 0.25, 0.3692], ["F", "4c", 0.1344, 0.25, 0.5375], ["F", "4c", 0.4997, 0.25, 0.4436]], "relaxed_in": "r²SCAN", "starting_structure": "a measured one from the Crystallography Open Database", "slab": {"atoms": 72, "thickness_A": 19.4, "surface_cell": {"a": 3.86, "b": 16.14, "gamma": 90.0}}}, "values": {"surface_energy_J_per_m2": 0.53, "ionisation_energy_eV": 8.45, "electron_affinity_eV": 1.34, "ionisation_energy_hse06_eV": 9.53, "electron_affinity_hse06_eV": 0.41, "gap_at_face_eV": 6.59, "filled_surface_states_above_valence_top_eV": 0.36, "empty_surface_states_below_conduction_bottom_eV": 0.17, "tensile_surface_stress_averaged_over_directions_N_per_m": 0.6, "outer_atoms_move_out_from_slab_middle_A": {"F": -0.26}}, "ground_state": {"method": "r²SCAN", "program": "dft", "energy_above_hull_meV_per_atom": 0, "magnetic_order": "none"}, "notes_on_the_results": {"notes": ["The gap is wider than any in our tests, so the band edges may be off by more than in those."]}, "run_times": {"this_property": ["The learned potential PET-OMat, first guess at the structure, which DFT may not use (24 atoms): 10 s on 4 vCPUs (Intel Xeon).", "The learned potential PET-OMat, screening and relaxations of candidate slabs, 4 runs: from 3.4 min (at most 128 atoms, 1 face) to 21 min (at most 128 atoms, 15 faces) on 16 vCPUs (AMD EPYC), summing to 34 min.", "r²SCAN relaxation in a fixed cell, 3 runs (cell with vacuum): from 33 s (24 atoms, 15 k-points, 4 steps) to 85 s (48 atoms, 5 k-points, 6 steps) on 4 vCPUs (Intel Xeon 6975P-C), summing to 2.7 min.", "r²SCAN relaxation in a fixed cell, 3 runs (cell with vacuum): from 17 s (72 atoms, 5 k-points, 5 steps) to 31 s (72 atoms, 5 k-points, 7 steps) on 16 vCPUs, summing to 74 s.", "r²SCAN single point, 9 runs: from 20 s (24 atoms, 8 k-points, cell with vacuum) to 2.7 min (48 atoms, 12 k-points, cell with vacuum) on 4 vCPUs (Intel Xeon), summing to 7.5 min.", "r²SCAN single point, 3 runs (cell with vacuum): from 36 s to 67 s (both of those: 72 atoms, 12 k-points) on 16 vCPUs, summing to 2.8 min.", "r²SCAN single point with band energies, 3 runs (cell with vacuum): from 44 s to 3.0 min (both of those: 72 atoms, 12 k-points, bands at 21 k-points) on 16 vCPUs, summing to 4.7 min.", "r²SCAN single point with band energies, 2 runs (24 atoms, bands at 1 k-point): 13 s (18 k-points) and 18 s (24 k-points) on 4 vCPUs (Intel Xeon).", "HSE06 single point with band energies (24 atoms, 18 k-points, bands at 5 k-points): 45 s on 16 vCPUs (Intel Xeon).", "HSE06 single point, 3 runs (cell with vacuum): from 52 s (24 atoms, 8 k-points) to 2.4 min (48 atoms, 4 k-points) on 16 vCPUs, summing to 4.2 min.", "Together these used 13 vCPU-hours.", "These runs were for 3 cuts of its faces together."]}}